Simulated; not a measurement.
{"formula": "KBiHgBr6", "space_group": "P312", "property": "orbital make-up of the electronic states", "method": {"name": "r²SCAN+rVV10, with Löwdin's projections of the states", "program": "our DFT code", "known_error": "In our tests on 61 crystals, our DFT code and VASP agreed within 0.05 eV on a centre and 1 point on a share nine times in ten, but another choice of orbitals often changes a share by 10 to 60% of itself, and typically moves a centre by 0.1 eV, or by 0.3 for an early metal's d and 0.7 for a metal's p."}, "notes": ["Our DFT code projects the states on free atoms' orbitals, made orthogonal by Löwdin's method, and our own script averages over energy, so counts and shares are approximate.", "A shell's centre is the mean energy of the middle 80% of its filled states, over all its element's atoms, and its marks are the means around their 10% and 90% points. Its count includes its share of the bonds, so a formally empty shell has one too.", "Energies are from the valence-band top, and states are counted down to −17 eV. A shell may have gaps between its marks, so its centre is a mean and needn't be a level. Weight in a distant band can pull a mark far out, and the centre too.", "The shares of the highest filled and the lowest empty state are means over any states that are degenerate with them. Those within 0.3 eV can differ, since a flatter band nearby can outweigh that state.", "These states are calculated without spin–orbit coupling, which would split Bi 6p, Br 4p and Hg 5d.", "The remaining notes are on the crystal's structure and ground state.", "With spin–orbit coupling a gap in r²SCAN+rVV10 is usually too narrow, so it needn't be nearer the real one than the gap without."], "caution": "Some of these results are doubtful; see the notes after them.", "values": {"filled_shells": {"K 3p": {"electrons_per_atom": 6.0, "centre_eV": -11.94, "lower_mark_eV": -12.0, "upper_mark_eV": -11.9}, "Bi 6s": {"electrons_per_atom": 2.0, "centre_eV": -9.14, "lower_mark_eV": -12.4, "upper_mark_eV": -2.6}, "Bi 6p": {"electrons_per_atom": 2.0, "centre_eV": null, "lower_mark_eV": null, "upper_mark_eV": -2.3}, "Hg 5d": {"electrons_per_atom": 10.0, "centre_eV": -5.32, "lower_mark_eV": -5.5, "upper_mark_eV": -4.2}, "Br 4p": {"electrons_per_atom": 5.5, "centre_eV": -1.27, "lower_mark_eV": -3.2, "upper_mark_eV": -0.2}}, "shares_within_0.3_eV_of_the_valence_band_top_percent": {"Br 4p": 89, "Hg 5d": 6, "Bi 6s": 4, "the rest": 1}, "shares_within_0.3_eV_of_the_conduction_band_bottom_percent": {"Br 4p": 36, "the rest": 64}, "shares_of_the_highest_filled_state_percent": {"Br 4p": 85, "Bi 6s": 13, "Hg 5d": 1}, "shares_of_the_lowest_empty_state_percent": {"Br 4p": 32, "the rest": 68}}, "structure": {"cell": {"a": 7.299, "c": 6.891}, "sites": [["K", "1a", 0, 0, 0], ["Bi", "1d", "1/3", "2/3", 0.5], ["Hg", "1f", "2/3", "1/3", 0.5], ["Br", "6l", 0.3712, 0.0056, 0.7395]], "relaxed_in": "r²SCAN+rVV10", "starting_structure": "a calculated one from the Alexandria database"}, "ground_state": {"method": "r²SCAN+rVV10", "program": "our DFT code", "energy_above_hull_meV_per_atom": 36, "magnetic_order": "none"}, "notes_on_the_results": {"notes": ["Part of Bi 6p lies far down, among the s bands, which pull its lower mark down to −12.7 eV, and can pull its centre too, which comes out at −3.73 eV, so neither is given as a value.", "The highest energy at which K 3p holds most of the states is −11.86 eV, and the next band begins 2.30 eV above that.", "The rest of the states lies in shells that aren't named, such as most elements' outer s, or in no orbital, as between the atoms. At the conduction-band bottom it is so large that the named shells are a poor description. Most metals' empty p shells aren't projected on, so their neighbours' counts and shares take in part of that weight.", "The remaining notes are on the crystal's structure and ground state.", "Spin–orbit coupling narrows the gap in r²SCAN+rVV10 little, if at all. In our tests on such compounds of Pb, Bi or Po, that gap was typically 20 to 30% narrower than HSE06's, which may itself be too wide."]}, "run_times": {"this_property": ["Our DFT code, r²SCAN+rVV10 single point with density of states (9 atoms, 4×4×4 k-mesh, 648-point k-mesh for the density of states): 21 s on 16 vCPUs (Intel Xeon)."]}}